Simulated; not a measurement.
{"what": "Modifying a surface, as before an etch: OH replaced by Cl, on β-Si₃N₄(0001) with 6.0 OH and 6.0 NH per nm²", "coverage": "9 exchanges in the cell, which is 6.0 per nm², or 3 for each (1×1) cell of the unreconstructed face", "series": "The coverage changes, through 1, 3, 6 and 9 in the cell.", "method": "Plane-wave PAW DFT in our DFT code, with a smooth cutoff centred on 570 eV, a Γ-centred 2×2 mesh, a dipole correction, and Gaussian smearing of 0.02 eV, extrapolated to zero. Slabs and gases were relaxed in r²SCAN+rVV10. RPBE, rev-vdW-DF2 and HSE06 are single points on the r²SCAN+rVV10 structures and lattice, and of those only rev-vdW-DF2 has dispersion. The cell keeps the untreated lattice, so a modified layer can be strained. Energies have no zero-point, thermal or spin–orbit terms, and none is a barrier. Each slab's energy had a search for lower electronic states, spin-polarised ones included (a lighter one in HSE06). Each gas is the lowest of a few shapes, in each functional's own lowest spin, which needn't be the measured ground state.", "starting_surface": "H₃₆N₆₀O₉Si₄₅, over 149.9 Å². The slab was cut from the bulk crystal, with five atomic planes. Its lowest layers are held at the bulk's places, and their cut bonds are capped with H. Its top was annealed with the learned potential PET-MAD-S 1.6, and r²SCAN+rVV10 then chose among several forms. The crystal's own narrow channels run straight through the slab, to its held back. Its lowest empty level lies at its back.", "search": "Basin hopping with short anneals, on the learned potentials PET-MAD-XS and PET-MAD-S (1.6), which have no spin, tried 15,342 structures, with the added atoms on the surface, in its bonds and beneath it. The lowest structures from other starting surfaces and with other added elements were also tried here, first on a learned potential. The surface's own atoms could move, but none was added or lost beyond the exchange, which fixes only the net composition. A structure didn't count if a molecule had come off (but for a hydride that hydrogen bonds hold), if two like added atoms had bonded, if one lay among the held atoms, or if it stood over 6 Å above the starting top. DFT calculated 11 of them and relaxed 2, with PET-MAD-S choosing the optimiser's steps. The lowest in this cell needn't be the real surface's form, nor one that it can reach.", "known_errors": "This surface's values haven't been checked against measurements. On elemental metals, r²SCAN+rVV10 overbound 14 measured adatoms by a mean 12% of their bonds (0.41 eV), and RPBE erred by 5%. Against nine measured enthalpies of reactions among main-group gases, the bare electronic energies were off by a mean 2% (0.16 eV) in r²SCAN+rVV10, 8% in RPBE, 5% in rev-vdW-DF2 and 2% in HSE06. Against four of tungsten's fluorides, which also lack spin–orbit coupling, r²SCAN+rVV10 overbound by a mean 7% (0.9 eV). Removal energies haven't been checked against measurements, and aren't etch rates. They can jump by several eV between coverages, with how well the hole heals. Of about 1,600 whose remaining atoms another calculation also reached, a fifth were over 10% lower with the rest in its lowest known form. RPBE's removal energies can be far below the others'. In one test each on Si, TiN and HfO₂, relaxing the slabs in RPBE at its own volume raised them by 1, 5 and 19% (up to 0.65 eV), which closed under a fifth of that difference. A second search, twice as hard and from another seed, ended over 0.05 eV a cell above or below the first in 3 of 78 plain overlayers, and in 33 of 76 rebuilt layers. Those 33 differed by a median 3% of the mean reaction energy (0.04 eV), and four by over 10%. On the same structures and one k-point, VASP differed from our DFT code by a mean 0.7% in both 173 reaction energies (0.01 eV) and 100 removal energies (0.03 eV).", "lowest_structure_in_r²SCAN+rVV10": "The added atoms lie on the surface, and break none of its back bonds.", "reaction_energies_eV (negative is downhill)": [{"reaction": "OH(surface) + HCl(g) → Cl(surface) + H₂O(g)", "mean_from_the_starting_surface": {"r²SCAN+rVV10": 0.26, "RPBE": 0.25, "rev-vdW-DF2": 0.23, "HSE06": 0.27}, "methods_on_its_sign": "they agree", "mean_from_6_to_9_in_the_cell": {"r²SCAN+rVV10": 0.26, "RPBE": 0.26, "rev-vdW-DF2": 0.23, "HSE06": 0.28}}, {"reaction": "OH(surface) + 1/2 Cl₂(g) → Cl(surface) + 1/2 O₂(g) + 1/2 H₂(g)", "mean_from_the_starting_surface": {"r²SCAN+rVV10": 1.78, "RPBE": 1.7, "rev-vdW-DF2": 1.79, "HSE06": 1.91}, "methods_on_its_sign": "they agree"}], "taking_off_an_atom": {"about": "The energy to take one atom of the surface into the gas, alone or with ligands from within 5 Å. PET-MAD-S ranked up to 12 unlike atoms that have enough within that reach, mostly with only their own and the nearest others, and DFT relaxed what the easiest of those left behind. That had no further search, so each value is an upper bound on its reaction's energy in this cell. A lone atom was taken from a modified site. Bonds and moves are net changes, since a like atom can drop into the hole. Only these products were tried.", "from_this_surface": [{"leaves_as": "SiCl₄(g)", "its_unpaired_electrons_in_r²SCAN+rVV10": 0, "energy_eV": {"r²SCAN+rVV10": 8.41, "RPBE": 5.52, "rev-vdW-DF2": 7.71, "HSE06": 7.38}, "methods_on_the_sign": "they agree", "bonds_cut": {"Si–N": 3, "Si–Cl": 3}, "net_bonds_gained_by_the_rest": {"Si–N": 1}, "its_ligands": "It had 1 of its 4 ligands, and took 3 from other atoms.", "atoms_tried": 1, "largest_move_of_the_rest_Å": 1.41}]}, "the_modified_layer": {"about": "All in r²SCAN+rVV10, as means over each group. For the surface's own atoms, two numbers are the values before and after the modification. Bonds are judged by distance. A back bond joins two of the starting surface's atoms, other than H and terminal groups, and counts as broken once it's 25% longer or another atom has gone into it. ICOHP (more negative for a stronger covalent bond, and not a bond energy) and the bond order ICOBI come from our DFT code's own, still provisional projection, and compare only between bonds of the same elements. Bader's charges are left out where their basins are in doubt. Löwdin's depend on the projection, and show only trends.", "added_atoms": [{"atoms": "9 Cl, bonded to 1 Si", "height_over_those_Å": 1.8, "Bader_charge_e": -0.79, "Löwdin_charge_e": -0.25, "Cl–Si": {"length_Å": 2.068, "ICOHP_eV": -7.52, "ICOBI": 0.85}}], "lowest_and_highest_added_atom_over_the_starting_top_Å": [0.47, 0.47], "mean_distance_to_the_nearest_like_added_atom_Å": {"Cl": 4.25}, "the_surface's_atoms": [{"atoms": "9 Si, bonded to 1 Cl of the added atoms", "rise_Å": -0.02, "Bader_charge_e": [3.25, 3.18], "change_of_Löwdin_charge_e": -0.15, "back_bonds_an_atom": {"before": 3.0, "kept": 3.0}, "kept_back_bonds": {"to": "N", "length_Å": [1.724, 1.708], "ICOHP_eV": [-8.18, -8.18], "ICOBI": [0.781, 0.8]}}], "broken_back_bonds_in_the_cell": 0}, "levels_eV": {"about": "The edges are the highest filled and lowest empty levels on the mesh, from the vacuum over the top face. The whole slab's are often states of its untreated back, so the upper half's take only levels with a third or more of their weight above about the starting slab's middle, and can jump by 1 eV or more as a level crosses that share. They are a thin slab's, which may be surface states, and aren't the bulk's ionisation energy or electron affinity.", "edges": {"r²SCAN+rVV10": {"before": {"whole_slab": [-6.61, -1.92], "upper_half": [-6.83, -1.44]}, "after": {"whole_slab": [-6.45, -1.81], "upper_half": [-6.45, -1.09]}}, "HSE06": {"before": {"whole_slab": [-7.24, -2.17], "upper_half": [-7.47, -1.27]}, "after": {"whole_slab": [-7.08, -2.04], "upper_half": [-7.08, -1.0]}}}, "rise_of_the_vacuum_level_over_the_held_atoms'_potential": {"r²SCAN+rVV10": -0.11, "RPBE": -0.08, "rev-vdW-DF2": -0.15, "HSE06": -0.13}}, "other_structures": {"others_that_r²SCAN+rVV10_relaxed_to_within_0.01_to_0.2_eV_a_cell": 0, "some_with_other_sites_or_bonds (which needn't be the next lowest)": [{"r²SCAN+rVV10_energy_above_this_one_eV_a_cell": 1.22, "added_atoms": "9 Cl bonded to 1 Si. Broken bonds of the surface's own: 1. New ones: 1."}]}, "structure": {"about": "Relaxed in r²SCAN+rVV10, in Cartesian Å, and without its 81 deepest atoms.", "cell": [[13.158, 0.0, 0.0], [-6.579, 11.395, 0.0], [0.0, 0.0, 28.0]], "added": ["Cl 2.05 1.35 10.80", "Cl 2.05 8.95 10.80", "Cl 8.63 5.15 10.80", "Cl 0.14 5.15 10.80", "Cl 6.72 1.35 10.80", "Cl 6.72 8.94 10.80", "Cl 4.39 4.90 10.80", "Cl 10.96 1.10 10.80", "Cl -2.19 8.70 10.80"], "others": ["H 4.59 1.96 9.79", "H -1.99 5.75 9.79", "H 4.59 9.55 9.79", "H 2.59 6.79 9.79", "H 9.17 2.99 9.79", "H -3.98 10.59 9.79", "H -0.60 10.25 9.79", "H 5.98 6.45 9.79", "H -0.60 2.65 9.79", "N 2.19 3.80 9.06", "N 8.77 0.00 9.06", "N -4.39 7.60 9.06", "Si 1.54 2.22 8.99", "Si 10.46 0.22 8.99", "Si 3.89 4.02 8.99", "Si 1.54 9.82 8.99", "Si 8.12 6.02 8.99", "Si -2.69 7.82 8.99", "Si 7.73 8.95 8.99", "Si 1.16 5.15 8.99", "Si 7.73 1.36 8.99", "N 4.58 2.48 8.92", "N 4.58 10.08 8.92", "N -2.00 6.28 8.92", "N -0.14 9.99 8.92", "N -4.44 10.32 8.92", "N 6.44 6.19 8.92", "N 2.14 6.52 8.92", "N 8.72 2.73 8.92", "N -0.14 2.39 8.92", "N 4.39 0.00 7.65", "N 4.39 7.60 7.65", "N -2.19 3.80 7.65", "Si 5.07 1.59 7.56", "Si 5.07 9.18 7.56", "Si -3.91 11.19 7.56", "Si 2.67 7.39 7.56", "Si -1.51 5.39 7.56", "Si 9.25 3.60 7.56", "Si -1.16 10.01 7.56", "Si 5.42 6.21 7.56", "Si -1.16 2.41 7.56", "N 1.98 1.38 7.55", "N 6.79 1.39 7.55", "N 1.98 8.98 7.55", "N 6.79 8.98 7.55", "N 8.56 5.18 7.55", "N 0.21 5.19 7.55", "N 4.39 4.83 7.55", "N 10.97 1.03 7.55", "N -2.19 8.62 7.55"]}, "run_times": ["r²SCAN+rVV10 relaxation of the starting surface in our DFT code, with other functionals' single points (150 atoms): 835 s on 16 vCPUs (AMD EPYC).", "r²SCAN+rVV10 relaxations of a gas in our DFT code, with other functionals' single points, 6 runs (2 to 5 atoms): 29 to 800 s each on 8 vCPUs (AMD EPYC).", "relaxations with the treatment undone, on the learned potential PET-MAD-S (1.6): 431 s on 16 vCPUs (Intel Xeon).", "HSE06 single points in our DFT code, from r²SCAN+rVV10's states, 2 runs (141 to 150 atoms): 35 to 63 s each on one H100.", "basin hopping on the learned potentials PET-MAD-XS and PET-MAD-S (1.6), 2 runs (141 atoms): 4,056 to 5,717 s each on 16 vCPUs (AMD EPYC).", "r²SCAN+rVV10 relaxations of a coverage's candidates in our DFT code, with other functionals' single points (141 atoms): 1,428 s on 16 vCPUs (AMD EPYC).", "relaxations with a learned potential, and not DFT (141 atoms): 1 s on one shared H100.", "r²SCAN+rVV10 relaxations of the surfaces that products leave behind, in our DFT code, with other functionals' single points (136 atoms): 758 s on 16 vCPUs (Intel Xeon)."]}